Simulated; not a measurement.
{"material": "amorphous La₂Si₂O₇ on monolayer WSe₂", "family": "amorphous insulators on monolayer channels", "design": {"channel": "WSe2", "host": "Si", "guest": "La", "share": 0.5, "nitrogen": 0}, "what": "one cell of amorphous La₂Si₂O₇", "formula": "La18O63Si18", "method": "Quenched from the melt with the learned potential PET-MAD, which also gave the vibrations, and relaxed with its cell in r²SCAN (our DFT code). The gap with vibrations is from one snapshot, so its difference from the gap at rest is noisy. A gap is at Γ. It passes over one filled level for every 20 anions, and up to as many empty ones that are spread over fewer than ten atoms. The optical permittivity is from r²SCAN in VASP.", "check_against_measurements": {"summary": "This method failed its check, against 20 barriers for holes by photoemission on MoS₂ and WS₂ of one or more layers. A change of insulator was 1.31 eV off (root mean square), where 0.5 was allowed and predicting no change gives 1.28. The values were 1.0 eV off, and the worst, one each of TiO₂ and ZnO, 2.5 eV. Three changes of channel on silica were 0.95 eV off, against 0.57. Six conduction edges by internal photoemission were from 0.4 eV too low to 1.4 eV too high. These figures are from before hydrogen was tethered to the anions in the melt. The channel's gap, which the barrier for electrons subtracts, is unchecked, as are the density, the permittivity and the bonds.", "properties": {}}, "caveats": ["By our own rule, a cell is partly crystallised if its cations' strongest Bragg peak is over half a perfect crystal's. Glassy ones have 0.15 to 0.4 of it, and some lie between.", "The hybrid's gaps of these glasses can miss those of real films by about 2 eV either way. Silica's is 9.9 eV against a measured 8.9 (Afanas'ev and Stesmans, 2000)."], "quench_ps": 13.8, "partly_crystallised": false, "density_g_cm3": 4.462, "optical_permittivity_zz": 3.217, "gap_ev": {"r2scan": 4.658, "hse06": 5.795, "dielectric_dependent_pbe0": 7.106, "dielectric_dependent_pbe0_with_vibrations": 6.799}, "cations": {"La": {"anions_around": 6.889, "median_bond_angstrom": 2.502}, "Si": {"anions_around": 4.0, "median_bond_angstrom": 1.63}}, "largest_force_left_ev_angstrom": 0.048, "structure_from_learned_potential": {"lattice_angstrom": [[11.426, 0.0, 0.0], [0.0, 11.426, 0.0], [0.0, 0.0, 11.426]], "sites_fractional": [["O", 0.1723, 0.0401, 0.7011], ["La", 0.0315, 0.7813, 0.1596], ["La", 0.1152, 0.0578, 0.3591], ["La", 0.2355, 0.6507, 0.8811], ["O", 0.104, 0.5044, 0.87], ["O", 0.2057, 0.4284, 0.6009], ["O", 0.9279, 0.7367, 0.8555], ["La", 0.06, 0.4595, 0.065], ["La", 0.6566, 0.6852, 0.1646], ["Si", 0.6493, 0.1007, 0.0007], ["O", 0.614, 0.9623, 0.987], ["O", 0.7158, 0.5388, 0.294], ["La", 0.4982, 0.0663, 0.2847], ["Si", 0.2888, 0.8558, 0.4501], ["O", 0.7557, 0.3192, 0.8042], ["O", 0.5952, 0.1698, 0.8833], ["O", 0.9939, 0.0792, 0.5677], ["O", 0.4086, 0.0005, 0.0874], ["Si", 0.1369, 0.9006, 0.6743], ["O", 0.8009, 0.348, 0.3696], ["Si", 0.509, 0.903, 0.0661], ["La", 0.0192, 0.4531, 0.6933], ["O", 0.7911, 0.1117, 0.9936], ["O", 0.4059, 0.6382, 0.7814], ["O", 0.9698, 0.6587, 0.6344], ["Si", 0.2736, 0.3134, 0.5516], ["O", 0.0966, 0.045, 0.9501], ["Si", 0.8385, 0.4677, 0.2963], ["O", 0.2028, 0.7934, 0.0354], ["La", 0.1455, 0.4863, 0.3757], ["O", 0.1592, 0.3399, 0.2235], ["O", 0.2826, 0.5336, 0.0541], ["Si", 0.8894, 0.2704, 0.4519], ["O", 0.5802, 0.7341, 0.5829], ["O", 0.5509, 0.8681, 0.1973], ["O", 0.0549, 0.237, 0.7336], ["O", 0.3599, 0.7447, 0.4998], ["La", 0.2836, 0.9526, 0.929], ["O", 0.8461, 0.5186, 0.8628], ["O", 0.3642, 0.2637, 0.6483], ["O", 0.4347, 0.4116, 0.932], ["O", 0.4947, 0.5386, 0.134], ["Si", 0.0962, 0.1483, 0.6333], ["O", 0.6094, 0.0542, 0.5269], ["O", 0.8853, 0.4082, 0.1764], ["O", 0.7821, 0.826, 0.4201], ["La", 0.4454, 0.4475, 0.7328], ["O", 0.9939, 0.8865, 0.6933], ["O", 0.7174, 0.6912, 0.9563], ["La", 0.9332, 0.1183, 0.8507], ["O", 0.9847, 0.3438, 0.5192], ["O", 0.0474, 0.0833, 0.1692], ["Si", 0.6398, 0.1938, 0.5203], ["O", 0.999, 0.2423, 0.0129], ["O", 0.1859, 0.1957, 0.5331], ["O", 0.7895, 0.7952, 0.6761], ["O", 0.9701, 0.9136, 0.3281], ["O", 0.4773, 0.5359, 0.5347], ["O", 0.5986, 0.2394, 0.6555], ["La", 0.4859, 0.4463, 0.3438], ["O", 0.7626, 0.024, 0.3029], ["O", 0.6272, 0.5258, 0.7782], ["O", 0.925, 0.6286, 0.0523], ["O", 0.3837, 0.3436, 0.1547], ["O", 0.8054, 0.4753, 0.6415], ["Si", 0.8288, 0.8985, 0.3042], ["Si", 0.4863, 0.6738, 0.4948], ["Si", 0.2701, 0.2599, 0.1843], ["Si", 0.9215, 0.7615, 0.7159], ["O", 0.3186, 0.5565, 0.3249], ["La", 0.8407, 0.1915, 0.1859], ["Si", 0.4034, 0.4559, 0.0596], ["O", 0.304, 0.1519, 0.2689], ["La", 0.5636, 0.754, 0.7978], ["O", 0.5685, 0.2467, 0.4136], ["La", 0.8072, 0.9772, 0.5599], ["O", 0.6169, 0.1525, 0.1282], ["La", 0.4237, 0.0608, 0.6371], ["O", 0.1153, 0.6147, 0.2104], ["O", 0.4337, 0.939, 0.7797], ["La", 0.328, 0.6954, 0.194], ["O", 0.3194, 0.3443, 0.4241], ["O", 0.4615, 0.7887, 0.9972], ["O", 0.2267, 0.2001, 0.0581], ["O", 0.7591, 0.0932, 0.7401], ["O", 0.7835, 0.2008, 0.525], ["O", 0.1986, 0.8256, 0.7722], ["Si", 0.6774, 0.2038, 0.7719], ["O", 0.1752, 0.8789, 0.5394], ["O", 0.3662, 0.9758, 0.4553], ["O", 0.9508, 0.1831, 0.3594], ["Si", 0.0956, 0.1445, 0.0523], ["Si", 0.7502, 0.4623, 0.7701], ["La", 0.7711, 0.6404, 0.5091], ["O", 0.8193, 0.8169, 0.1889], ["O", 0.2318, 0.846, 0.3211], ["O", 0.5331, 0.6701, 0.36], ["O", 0.9257, 0.5471, 0.3743], ["Si", 0.8486, 0.6454, 0.9356]]}, "structure_after_r2scan": {"lattice_angstrom": [[11.584, 0.043, 0.113], [0.043, 11.198, -0.074], [0.113, -0.074, 11.516]], "sites_fractional": [["O", 0.181, 0.0447, 0.6931], ["La", 0.0259, 0.7876, 0.1568], ["La", 0.1144, 0.0512, 0.3597], ["La", 0.2036, 0.6437, 0.8643], ["O", 0.1029, 0.4688, 0.8727], ["O", 0.2016, 0.4295, 0.6104], ["O", 0.8699, 0.7649, 0.8403], ["La", 0.064, 0.4511, 0.0659], ["La", 0.6431, 0.6915, 0.1707], ["Si", 0.6487, 0.1064, 0.995], ["O", 0.6087, 0.9661, 0.9877], ["O", 0.7139, 0.5429, 0.286], ["La", 0.4944, 0.0798, 0.2885], ["Si", 0.2905, 0.8547, 0.4547], ["O", 0.7621, 0.3269, 0.7901], ["O", 0.606, 0.1723, 0.8738], ["O", 0.0041, 0.0685, 0.5529], ["O", 0.4072, 0.0093, 0.0952], ["Si", 0.1476, 0.9022, 0.6775], ["O", 0.8053, 0.3536, 0.3582], ["Si", 0.5098, 0.9131, 0.0767], ["La", 0.0117, 0.4398, 0.6995], ["O", 0.7893, 0.1079, 0.988], ["O", 0.3932, 0.6265, 0.806], ["O", 0.0349, 0.6582, 0.7058], ["Si", 0.2712, 0.3153, 0.5545], ["O", 0.1087, 0.042, 0.9417], ["Si", 0.8385, 0.4761, 0.2858], ["O", 0.1982, 0.7878, 0.0254], ["La", 0.1424, 0.4947, 0.3807], ["O", 0.1568, 0.3438, 0.2328], ["O", 0.2799, 0.5208, 0.0454], ["Si", 0.8921, 0.2753, 0.4394], ["O", 0.5743, 0.7358, 0.6082], ["O", 0.5545, 0.8858, 0.2065], ["O", 0.0359, 0.2231, 0.7291], ["O", 0.3622, 0.7476, 0.5129], ["La", 0.2924, 0.9488, 0.934], ["O", 0.843, 0.5275, 0.8567], ["O", 0.3632, 0.2593, 0.644], ["O", 0.4498, 0.3941, 0.943], ["O", 0.4832, 0.5407, 0.1393], ["Si", 0.0948, 0.1435, 0.6274], ["O", 0.616, 0.0547, 0.5189], ["O", 0.8815, 0.42, 0.1628], ["O", 0.7505, 0.8299, 0.398], ["La", 0.4447, 0.4348, 0.7478], ["O", 0.0086, 0.8947, 0.7153], ["O", 0.7124, 0.6798, 0.9785], ["La", 0.9362, 0.0905, 0.8534], ["O", 0.9819, 0.3522, 0.5092], ["O", 0.0675, 0.041, 0.1635], ["Si", 0.6451, 0.1966, 0.5154], ["O", 0.9942, 0.2217, 0.0328], ["O", 0.1793, 0.2032, 0.531], ["O", 0.8483, 0.7782, 0.6144], ["O", 0.9506, 0.9114, 0.3371], ["O", 0.4676, 0.5331, 0.5541], ["O", 0.6058, 0.2403, 0.6523], ["La", 0.4753, 0.4531, 0.351], ["O", 0.7596, 0.034, 0.2883], ["O", 0.6228, 0.5276, 0.7815], ["O", 0.9484, 0.6468, 0.0198], ["O", 0.3798, 0.3395, 0.1624], ["O", 0.8047, 0.4992, 0.6378], ["Si", 0.8156, 0.9013, 0.2923], ["Si", 0.4841, 0.673, 0.5194], ["Si", 0.2648, 0.259, 0.1918], ["Si", 0.9405, 0.7624, 0.7161], ["O", 0.3136, 0.5691, 0.3314], ["La", 0.8304, 0.198, 0.1784], ["Si", 0.4023, 0.4483, 0.0624], ["O", 0.2967, 0.1508, 0.2765], ["La", 0.5503, 0.7419, 0.8199], ["O", 0.5729, 0.2551, 0.4141], ["La", 0.8197, 0.9758, 0.538], ["O", 0.6154, 0.1645, 0.1204], ["La", 0.4357, 0.0536, 0.6404], ["O", 0.1135, 0.6162, 0.2065], ["O", 0.4428, 0.9376, 0.7894], ["La", 0.3126, 0.6907, 0.1785], ["O", 0.3165, 0.35, 0.428], ["O", 0.465, 0.7896, 0.0189], ["O", 0.2205, 0.1992, 0.0672], ["O", 0.772, 0.0929, 0.7291], ["O", 0.7873, 0.2055, 0.514], ["O", 0.22, 0.8317, 0.7691], ["Si", 0.6896, 0.2054, 0.763], ["O", 0.1726, 0.871, 0.5407], ["O", 0.364, 0.9785, 0.4616], ["O", 0.9527, 0.184, 0.3466], ["Si", 0.0983, 0.1277, 0.0571], ["Si", 0.749, 0.4734, 0.764], ["La", 0.7482, 0.6422, 0.4887], ["O", 0.8176, 0.8194, 0.1754], ["O", 0.2375, 0.8428, 0.3265], ["O", 0.5471, 0.6627, 0.391], ["O", 0.9212, 0.5588, 0.3631], ["Si", 0.8423, 0.6549, 0.9319]]}, "run_times": ["r²SCAN and HSE06 on the channel in our DFT code, 2 runs (3 to 12 atoms): 24 to 45 s each on 16 vCPUs (AMD EPYC, Intel Xeon).", "melt, quench and vibrations of the glass with PET-MAD, 6 runs (99 atoms): 2,179 to 2,580 s each on 4 vCPUs (AMD EPYC).", "r²SCAN relaxation of the glass in our DFT code, 6 runs (99 atoms): 121 to 336 s each on 16 vCPUs (AMD EPYC, Intel Xeon).", "levels of the glass in our DFT code, once with HSE06 and twice with dielectric-dependent PBE0, 6 runs (99 atoms): 197 to 767 s each on 16 vCPUs (AMD EPYC, Intel Xeon).", "melt and quench of the film with PET-MAD, 16 runs (133 atoms): 1,903 to 3,085 s each on 4 vCPUs (AMD EPYC).", "relaxation of the sheet on the film with PET-MAD and D3, 16 runs (169 atoms): 377 to 664 s each on 4 vCPUs (AMD EPYC).", "r²SCAN+rVV10 relaxation of the stack in our DFT code, 16 runs (169 atoms): 89 to 166 s each on 16 vCPUs (AMD EPYC, Intel Xeon)."]}